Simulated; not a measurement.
{"formula": "Hf2InN", "space_group": "P6_3/mmc", "property": "surface energy and work function", "of": {"face": "(0 0 0 1)", "terminations": ["Hf, with N at 1.25 Å beneath it as cut", "In, with Hf at 2.45 Å beneath it as cut"]}, "method": {"name": "r²SCAN on a slab", "program": "dft", "known_error": "In our r²SCAN tests, work functions were 0.2 eV too low on average and up to 0.7 (37 faces of 16 crystals), and five elements' mean surface energies within 21% of measurement; compounds' are untested."}, "notes": ["The surface stress is rough: in our test on one face of a metal, it went from 0.8 to 1.9 N/m with the mesh and the thickness.", "The cut breaks 33.2 Hf–In (3.08 Å) bonds per nm², for the two new faces together.", "The slab's two sides differ, so its energy and stress are their means, and any pair of numbers is in the order of the terminations.", "The slab is bare and stoichiometric. A learned potential (PET-OMat) chose its cut and starting positions, from which r²SCAN relaxed it, with its middle held. A reconstruction may have been missed, and no other thickness was tried.", "The values leave out spin–orbit coupling."], "values": {"mean_surface_energy_J_per_m2": 1.86, "work_function_eV": [4.65, 4.06], "mean_tensile_surface_stress_averaged_over_directions_N_per_m": 1.9, "outer_atoms_move_out_from_slab_middle_A": [{"Hf": -0.03}, {"In": 0.07}]}, "structure": {"cell": {"a": 3.232, "c": 14.799}, "sites": [["Hf", "4f", "1/3", "2/3", 0.5845], ["In", "2c", "1/3", "2/3", 0.25], ["N", "2a", 0, 0, 0]], "relaxed_in": "r²SCAN", "starting_structure": "a calculated one, made by putting other elements into a structure from the Materials Project or the Crystallography Open Database and relaxing it with the learned potential PET-OMat", "slab": {"atoms": 8, "thickness_A": 14.8, "surface_cell": {"a": 3.23, "b": 3.23, "gamma": 120.0}}}, "ground_state": {"method": "r²SCAN", "program": "dft", "energy_above_hull_meV_per_atom": 0, "magnetic_order": "none"}, "run_times": {"this_property": ["The learned potential PET-OMat, first guess at the structure, which DFT may not use (8 atoms): 7 s on 4 vCPUs (Intel Xeon).", "The learned potential PET-OMat, screening and relaxations of candidate slabs, 3 runs (at most 112 atoms): from 17 s (1 face) to 2.5 min (13 faces) on 16 vCPUs, summing to 3.9 min.", "r²SCAN relaxation in a fixed cell, 2 runs (cell with vacuum): 17 s (8 atoms, 144 k-points, 4 steps) and 2.8 min (32 atoms, 36 k-points, 5 steps) on 4 vCPUs.", "r²SCAN relaxation in a fixed cell, 2 runs (cell with vacuum, 6 steps): 2.1 min (32 atoms, 36 k-points) and 3.5 min (64 atoms, 24 k-points) on 16 vCPUs (AMD EPYC).", "r²SCAN single point, 6 runs: from 14 s (8 atoms, 1,445 k-points) to 3.4 min (16 atoms, 816 k-points) on 4 vCPUs, summing to 9.0 min.", "r²SCAN single point, 2 runs (cell with vacuum): 2.0 min (32 atoms, 68 k-points) and 2.9 min (64 atoms, 34 k-points) on 16 vCPUs (AMD EPYC).", "Together these used 4.6 vCPU-hours.", "These runs were for 4 cuts of its faces together."]}}